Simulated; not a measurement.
{"formula": "Na2H2P2O7·6H2O", "space_group": "C2/c", "property": "effective masses", "method": {"name": "r²SCAN+rVV10 without spin–orbit coupling or phonons, as the bare bands' conductivity masses, averaged over each edge's carriers at 300 K", "program": "The DFT code and BoltzTraP2 26.3.1", "known_error": "We have no test on bands as narrow as its holes', whose masses depend strongly on the functional, and whose real carriers often hop as small polarons, while in our tests the electrons' masses of 12 semiconductors were 8% off HSE06's."}, "notes": ["The layers lie in the ab plane.", "A carrier's mass is the harmonic mean over directions.", "The distance to the next band is the least at one k-point, among the states within 0.1 eV of the edge.", "A density-of-states mass gives the effective density of states at 300 K, and can lie under the conductivity mass where a band isn't parabolic.", "Values are capped at 50 mₑ. A heavier mass is only rough, and the interpolation's noise can make it far too light.", "The remaining notes are on the crystal's structure and ground state.", "The gap in r²SCAN+rVV10 is typically 20 to 30% too narrow, by our tests."], "values": {"electron_mass_mₑ": 0.52, "electron_masses_by_direction_mₑ": {"at 13° from the normal to the bc plane": 0.54, "across that direction": 0.52}, "electron_mass_within_layers_mₑ": 0.53, "electron_density_of_states_mass_mₑ": 0.52, "effective_density_of_conduction_states_at_300_K_per_cm3": 9.3e+18, "conduction_bottom_at": "Γ", "distance_to_the_next_conduction_band_eV": 1.01, "hole_mass_mₑ": 15, "hole_masses_by_direction_mₑ": {"at 4° from c": 5.9, "at 4° from the normal to the bc plane": 43, "along b": "over 50"}, "hole_mass_within_layers_mₑ": 36, "hole_density_of_states_mass_mₑ": 12, "effective_density_of_valence_states_at_300_K_per_cm3": 1e+21, "valence_top_at": "Γ", "distance_to_the_next_valence_band_eV": 0.0}, "structure": {"cell": {"a": 13.879, "b": 6.814, "c": 13.159, "beta": 117.34}, "sites": [["Na", "8f", 0.237, 0.1194, 0.2307], ["H", "8f", -0.0029, 0.0127, 0.8861], ["H", "8f", 0.0304, 0.3134, 0.6564], ["H", "8f", 0.0564, 0.1688, 0.98], ["H", "8f", 0.16, 0.1196, 0.8776], ["H", "8f", 0.1782, 0.2315, 0.5553], ["H", "8f", 0.2126, 0.3771, 0.4025], ["H", "8f", 0.217, 0.4281, 0.0674], ["P", "8f", -0.003, 0.3685, 0.3606], ["O", "4e", 0, 0.2742, 0.25], ["O", "8f", 0.0379, 0.1362, 0.8997], ["O", "8f", 0.0622, 0.215, 0.1077], ["O", "8f", 0.074, 0.4414, 0.6848], ["O", "8f", 0.1106, 0.4175, 0.4477], ["O", "8f", 0.2223, 0.1166, 0.862], ["O", "8f", 0.229, 0.1493, 0.618]], "relaxed_in": "r²SCAN+rVV10", "starting_structure": "a calculated one from the Materials Project"}, "ground_state": {"method": "r²SCAN+rVV10", "program": "dft", "energy_above_hull_meV_per_atom": 3, "magnetic_order": "none"}, "notes_on_the_results": {"notes": ["Holes, whose edge lies at Γ: 5.91 mₑ at 4° from c, 42.8 at 4° from the normal to the bc plane and 110 along b, with a harmonic mean of 14.9. Within the layers the mass runs from 21.4 mₑ along a to 110 along b, with a harmonic mean of 36.0, or 30.0 with the heavier counted as 50. Their density-of-states mass, with all bands and valleys, is 11.9 mₑ. At the edge's own wavevector, the next band lies 0.17 eV lower. Among the states within 0.1 eV of the edge, that vertical distance falls to zero."]}, "run_times": {"this_property": ["r²SCAN+rVV10 single point with band energies, 6 runs (62 atoms, 25 k-points): from 9 s (bands at 5 k-points) to 1.8 min (bands at 320 k-points) on 16 vCPUs (AMD EPYC), summing to 4.6 min.", "BoltzTraP2, band interpolation and Boltzmann transport (62 atoms, 13 bands, 434 irreducible k-points): 19 s on 4 vCPUs (AMD EPYC).", "Together these used 75 vCPU-minutes."]}}